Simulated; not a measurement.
{"material": "amorphous La₁O₀.₉₁N₀.₃₉ on GaSb", "family": "amorphous insulators on silicon, germanium and other cubic channels", "design": {"channel": "GaSb", "host": "La", "guest": null, "share": 0.5, "nitrogen": 0.3}, "what": "one periodic stack of amorphous La₁O₀.₉₁N₀.₃₉ and GaSb(001), with two interfaces", "formula": "Ga48La61N27O63Sb40", "method": "A stack is periodic, with two abrupt interfaces on GaSb(001), and has no native oxide, interlayer, hydrogen or fixed charge. Both of the channel's faces end in Ga. The insulator has just enough extra anions to take the electrons of the faces' cut bonds. The insulator was melted and quenched between the faces by the learned potential PET-MAD, with every mass set to 25 u, under restraints that keep the channel whole, its back bonds free of anions, the anions apart and the film unpolarised. Then r²SCAN relaxed it for up to about eight steps at one k-point, with the channel's inner planes held, and lined up the two sides by the potentials at their atoms. The insulator's edges are medians over 6 cells of the glass alone, which PET-MAD quenched and r²SCAN relaxed. They are from PBE0 with 1/ε∞ of exact exchange, in one snapshot of PET-MAD's zero-point and 300 K vibrations. The channel's edges are HSE06's at r²SCAN's lattice, with the valence edge raised as spin–orbit coupling raises r²SCAN's. The code is our DFT code, but for the channel's lattice and spin–orbit shift and the glass's ε∞, which are VASP's.", "check_against_measurements": {"summary": "This method failed its check, against internal photoemission from one group on 12 channels and photoemission from seven groups on silicon. Between channels, a change in the insulator's conduction edge over the channel's valence edge was 0.68 eV off (root mean square), where 0.5 was allowed and predicting no change gives 0.70. A change of insulator was 0.69 eV off for electrons, against 0.64, and 0.87 for holes, against 0.92. Without silica, both were about twice as far off as predicting no change. Against internal photoemission, the conduction edges of insulators other than silica lay 0.5 eV too low on silicon, on average, and 0.5 eV too high on germanium. Barriers for holes were 0.7 eV too high on average, and Al₂O₃'s and HfO₂'s on silicon 0.9 to 2.3 eV too high. Nine of the alloy channels weren't compared, SiGe among them. The channel's gap, which the barrier for electrons subtracts, is unchecked, as are the density, the permittivity and the bonds.", "properties": {}}, "caveats": ["The potential feels no long-range field, and it sets where the ions near the interface end up, and so the interface's dipole. Melting eight pairs again in r²SCAN moved their mean barriers by up to 0.7 eV, and the standard errors leave that out.", "A stack has a gap if r²SCAN gives it over 0.3 eV at its one k-point. The others are averaged in, and the mean is unsound if they are the majority.", "By our own rule, a cell is partly crystallised if its cations' strongest Bragg peak is over half a perfect crystal's. Glassy ones have 0.15 to 0.4 of it, and some lie between.", "The hybrid's gaps of these glasses can miss those of real films by about 2 eV either way. Silica's is 9.9 eV against a measured 8.9 (Afanas'ev and Stesmans, 2000)."], "this_stack": {"electron_barrier_ev": 0.901, "hole_barrier_ev": 1.382, "r2scan_gap_at_one_k_point_ev": 0.994}, "mean_of_all_stacks": {"electron_barrier_ev": 1.049, "hole_barrier_ev": 1.235, "percent_with_a_gap": 80.0}, "partly_crystallised": false, "strongest_bragg_peak_of_the_cations": 0.314, "mean_atom_of_the_channel_faces": {"bonds_to_insulator_anions": 1.938, "bonds_to_insulator_cations": 0.0, "bonds_along_the_face": 0.0, "share_with_under_four_bonds": 0.062}, "largest_force_left_ev_angstrom": 0.5, "quench_ps": 13.8, "structure_from_learned_potential": {"lattice_angstrom": [[12.272, 0.0, 0.0], [0.0, 12.272, 0.0], [0.0, 0.0, 35.927]], "sites_fractional": [["Ga", 0.9818, 0.9953, 0.4321], ["Ga", 0.2558, 0.3029, 0.4366], ["Ga", 0.9716, 0.4723, 0.4279], ["Ga", 0.2928, 0.7677, 0.4269], ["Ga", 0.4532, 0.9601, 0.4201], ["Ga", 0.7822, 0.2849, 0.4302], ["Ga", 0.4841, 0.5018, 0.4331], ["Ga", 0.7891, 0.7697, 0.4347], ["Sb", 0.1249, 0.3811, 0.3843], ["Sb", 0.3659, 0.1385, 0.3915], ["Sb", 0.1329, 0.8837, 0.3883], ["Sb", 0.3797, 0.6226, 0.3826], ["Sb", 0.6253, 0.3833, 0.3891], ["Sb", 0.8756, 0.1305, 0.3854], ["Sb", 0.6318, 0.8752, 0.3892], ["Sb", 0.875, 0.6283, 0.3847], ["Ga", 0.0021, 0.2506, 0.3419], ["Ga", 0.2546, 0.0077, 0.3433], ["Ga", 0.0044, 0.754, 0.3432], ["Ga", 0.2495, 0.5017, 0.3407], ["Ga", 0.5013, 0.2511, 0.3447], ["Ga", 0.7509, 0.0018, 0.3427], ["Ga", 0.5057, 0.753, 0.3424], ["Ga", 0.7489, 0.502, 0.3426], ["Sb", 0.125, 0.125, 0.2989], ["Sb", 0.375, 0.375, 0.2989], ["Sb", 0.125, 0.625, 0.2989], ["Sb", 0.375, 0.875, 0.2989], ["Sb", 0.625, 0.125, 0.2989], ["Sb", 0.875, 0.375, 0.2989], ["Sb", 0.625, 0.625, 0.2989], ["Sb", 0.875, 0.875, 0.2989], ["Ga", 0.0, 0.0, 0.2562], ["Ga", 0.25, 0.25, 0.2562], ["Ga", 0.0, 0.5, 0.2562], ["Ga", 0.25, 0.75, 0.2562], ["Ga", 0.5, 0.0, 0.2562], ["Ga", 0.75, 0.25, 0.2562], ["Ga", 0.5, 0.5, 0.2562], ["Ga", 0.75, 0.75, 0.2562], ["Sb", 0.125, 0.375, 0.2135], ["Sb", 0.375, 0.125, 0.2135], ["Sb", 0.125, 0.875, 0.2135], ["Sb", 0.375, 0.625, 0.2135], ["Sb", 0.625, 0.375, 0.2135], ["Sb", 0.875, 0.125, 0.2135], ["Sb", 0.625, 0.875, 0.2135], ["Sb", 0.875, 0.625, 0.2135], ["Ga", 0.0, 0.25, 0.1708], ["Ga", 0.25, 0.0, 0.1708], ["Ga", 0.0, 0.75, 0.1708], ["Ga", 0.25, 0.5, 0.1708], ["Ga", 0.5, 0.25, 0.1708], ["Ga", 0.75, 0.0, 0.1708], ["Ga", 0.5, 0.75, 0.1708], ["Ga", 0.75, 0.5, 0.1708], ["Sb", 0.125, 0.125, 0.1281], ["Sb", 0.375, 0.375, 0.1281], ["Sb", 0.125, 0.625, 0.1281], ["Sb", 0.375, 0.875, 0.1281], ["Sb", 0.625, 0.125, 0.1281], ["Sb", 0.875, 0.375, 0.1281], ["Sb", 0.625, 0.625, 0.1281], ["Sb", 0.875, 0.875, 0.1281], ["Ga", 0.0011, 0.0001, 0.0843], ["Ga", 0.2482, 0.2532, 0.0837], ["Ga", 0.9941, 0.5045, 0.0867], ["Ga", 0.2533, 0.7473, 0.0848], ["Ga", 0.5083, 0.9962, 0.0858], ["Ga", 0.7473, 0.2504, 0.0815], ["Ga", 0.4948, 0.5033, 0.0815], ["Ga", 0.7546, 0.7429, 0.0852], ["Sb", 0.1092, 0.3836, 0.0409], ["Sb", 0.3919, 0.1308, 0.0427], ["Sb", 0.1287, 0.8715, 0.0432], ["Sb", 0.3596, 0.6262, 0.034], ["Sb", 0.6261, 0.3853, 0.0364], ["Sb", 0.8744, 0.1148, 0.0374], ["Sb", 0.6285, 0.8651, 0.0424], ["Sb", 0.8663, 0.6104, 0.041], ["Ga", 0.9693, 0.269, 0.993], ["Ga", 0.2818, 0.9801, 0.0057], ["Ga", 0.9917, 0.744, 0.0035], ["Ga", 0.1849, 0.5462, 0.9918], ["Ga", 0.5265, 0.2475, 0.9916], ["Ga", 0.8006, 0.9379, 0.996], ["Ga", 0.4778, 0.7658, 0.993], ["Ga", 0.7681, 0.4691, 0.9853], ["N", 0.8805, 0.3755, 0.4547], ["La", 0.0136, 0.0046, 0.6877], ["O", 0.7411, 0.9728, 0.9464], ["O", 0.9693, 0.3856, 0.8769], ["La", 0.5217, 0.047, 0.559], ["La", 0.0497, 0.4835, 0.8262], ["La", 0.2633, 0.0018, 0.6182], ["N", 0.8482, 0.6205, 0.6437], ["O", 0.4337, 0.2657, 0.952], ["La", 0.5181, 0.8211, 0.7843], ["O", 0.7015, 0.9546, 0.5258], ["O", 0.0756, 0.6433, 0.9718], ["N", 0.3765, 0.1552, 0.5911], ["La", 0.769, 0.7499, 0.9348], ["O", 0.3009, 0.7775, 0.8887], ["O", 0.9262, 0.8587, 0.5864], ["La", 0.6602, 0.9755, 0.8595], ["N", 0.1532, 0.5906, 0.8659], ["La", 0.5103, 0.736, 0.6888], ["N", 0.7991, 0.1948, 0.781], ["La", 0.6665, 0.5521, 0.6303], ["N", 0.0537, 0.2275, 0.9507], ["O", 0.8031, 0.896, 0.8222], ["La", 0.5006, 0.5182, 0.8136], ["N", 0.9092, 0.8452, 0.9757], ["La", 0.2392, 0.265, 0.9684], ["O", 0.4588, 0.8693, 0.535], ["La", 0.4349, 0.2007, 0.8883], ["La", 0.8343, 0.8171, 0.6428], ["La", 0.297, 0.9515, 0.9119], ["La", 0.2977, 0.3226, 0.7911], ["O", 0.4442, 0.1371, 0.5064], ["La", 0.6123, 0.0058, 0.6562], ["O", 0.627, 0.3968, 0.7787], ["O", 0.1357, 0.5237, 0.6971], ["La", 0.9886, 0.1601, 0.7723], ["La", 0.6355, 0.2331, 0.8165], ["O", 0.8748, 0.3219, 0.626], ["O", 0.2227, 0.0561, 0.9647], ["O", 0.8854, 0.6188, 0.7817], ["N", 0.3913, 0.8612, 0.4518], ["O", 0.26, 0.2765, 0.9063], ["O", 0.9345, 0.3826, 0.5428], ["O", 0.0793, 0.0762, 0.6276], ["O", 0.4662, 0.9429, 0.6159], ["La", 0.1166, 0.6941, 0.6724], ["N", 0.4999, 0.9055, 0.7213], ["O", 0.1047, 0.9199, 0.9099], ["O", 0.4578, 0.7, 0.8286], ["La", 0.4933, 0.7701, 0.5891], ["N", 0.7712, 0.5452, 0.9391], ["La", 0.8235, 0.4078, 0.7797], ["O", 0.2772, 0.6761, 0.553], ["La", 0.5603, 0.7448, 0.487], ["N", 0.0207, 0.3584, 0.7708], ["O", 0.9574, 0.7775, 0.6983], ["O", 0.4784, 0.5773, 0.607], ["La", 0.2827, 0.4613, 0.8869], ["O", 0.6412, 0.7947, 0.6378], ["La", 0.029, 0.2288, 0.6029], ["La", 0.2762, 0.8689, 0.7235], ["O", 0.9703, 0.0745, 0.4796], ["La", 0.7784, 0.1807, 0.9318], ["La", 0.7934, 0.6999, 0.8361], ["La", 0.7744, 0.0261, 0.4761], ["N", 0.9094, 0.7417, 0.8853], ["O", 0.3482, 0.8785, 0.7891], ["La", 0.0327, 0.7372, 0.4602], ["N", 0.4933, 0.5561, 0.4822], ["La", 0.0827, 0.7464, 0.5698], ["La", 0.2245, 0.0142, 0.8098], ["N", 0.8866, 0.8831, 0.448], ["O", 0.2878, 0.083, 0.8671], ["La", 0.7599, 0.2716, 0.5708], ["La", 0.0869, 0.2221, 0.8802], ["La", 0.7546, 0.2643, 0.6757], ["N", 0.6125, 0.3806, 0.6599], ["La", 0.0953, 0.725, 0.907], ["O", 0.1703, 0.8877, 0.6683], ["O", 0.4979, 0.0117, 0.9016], ["O", 0.651, 0.794, 0.873], ["La", 0.8445, 0.5193, 0.504], ["La", 0.4987, 0.2862, 0.6128], ["La", 0.2934, 0.5425, 0.5974], ["La", 0.968, 0.4636, 0.9329], ["N", 0.1795, 0.7248, 0.7518], ["O", 0.0653, 0.8302, 0.5114], ["La", 0.2837, 0.5108, 0.4931], ["La", 0.7465, 0.0247, 0.7525], ["N", 0.756, 0.7038, 0.4804], ["La", 0.9303, 0.5084, 0.5987], ["La", 0.7851, 0.7817, 0.542], ["La", 0.9633, 0.9402, 0.8591], ["La", 0.015, 0.8147, 0.7657], ["N", 0.1909, 0.9196, 0.5675], ["O", 0.6312, 0.1574, 0.9723], ["O", 0.9241, 0.6371, 0.5486], ["N", 0.8288, 0.4209, 0.7162], ["N", 0.3461, 0.4302, 0.5493], ["La", 0.5342, 0.2689, 0.4799], ["La", 0.5583, 0.9824, 0.962], ["La", 0.8338, 0.6143, 0.7111], ["O", 0.707, 0.204, 0.4682], ["La", 0.2827, 0.8455, 0.5143], ["O", 0.9929, 0.1867, 0.7033], ["La", 0.2913, 0.5683, 0.7343], ["O", 0.7994, 0.9812, 0.6753], ["La", 0.0236, 0.0034, 0.5471], ["N", 0.1929, 0.3236, 0.4829], ["O", 0.0571, 0.0964, 0.8306], ["La", 0.0127, 0.267, 0.4975], ["N", 0.8552, 0.3476, 0.9691], ["O", 0.9211, 0.9841, 0.7496], ["N", 0.5668, 0.7733, 0.9515], ["O", 0.1088, 0.5983, 0.6118], ["O", 0.3236, 0.6952, 0.6822], ["N", 0.6361, 0.1576, 0.6126], ["O", 0.3053, 0.5275, 0.8021], ["O", 0.202, 0.4636, 0.9491], ["O", 0.3799, 0.8914, 0.9791], ["La", 0.022, 0.3742, 0.7074], ["La", 0.5468, 0.5038, 0.5446], ["La", 0.0281, 0.0233, 0.9561], ["O", 0.1052, 0.8507, 0.8243], ["O", 0.3911, 0.3974, 0.7388], ["O", 0.4763, 0.5214, 0.8853], ["O", 0.1186, 0.1803, 0.5479], ["O", 0.4465, 0.3214, 0.8335], ["N", 0.5866, 0.0335, 0.8008], ["La", 0.2958, 0.235, 0.5369], ["O", 0.9039, 0.1515, 0.5632], ["O", 0.2249, 0.6999, 0.4681], ["La", 0.6533, 0.4446, 0.8966], ["O", 0.6886, 0.5313, 0.843], ["O", 0.3872, 0.383, 0.4471], ["La", 0.4755, 0.0855, 0.7465], ["O", 0.3142, 0.1434, 0.7728], ["O", 0.0103, 0.554, 0.4711], ["La", 0.2561, 0.7144, 0.8215], ["O", 0.6518, 0.6078, 0.6953], ["O", 0.7356, 0.4707, 0.5736], ["O", 0.6246, 0.134, 0.7085], ["O", 0.1787, 0.3551, 0.8415], ["La", 0.5658, 0.4471, 0.72], ["O", 0.5829, 0.3079, 0.5416], ["N", 0.6604, 0.2414, 0.8827], ["O", 0.9249, 0.0781, 0.9026], ["N", 0.6154, 0.6918, 0.5479], ["O", 0.483, 0.6441, 0.7484], ["La", 0.4846, 0.7149, 0.8945], ["O", 0.1357, 0.9721, 0.7469]]}, "structure_after_r2scan": {"lattice_angstrom": [[12.272, 0.0, 0.0], [0.0, 12.272, 0.0], [0.0, 0.0, 35.927]], "sites_fractional": [["Ga", 0.98, 0.9819, 0.4294], ["Ga", 0.259, 0.2909, 0.4358], ["Ga", 0.9675, 0.4597, 0.4258], ["Ga", 0.2882, 0.7564, 0.4247], ["Ga", 0.4513, 0.9479, 0.4199], ["Ga", 0.7815, 0.2661, 0.4255], ["Ga", 0.483, 0.4925, 0.4325], ["Ga", 0.7838, 0.7676, 0.4338], ["Sb", 0.127, 0.3759, 0.3845], ["Sb", 0.3665, 0.1288, 0.3908], ["Sb", 0.1312, 0.8751, 0.3869], ["Sb", 0.3825, 0.6162, 0.3812], ["Sb", 0.6275, 0.3795, 0.3878], ["Sb", 0.8813, 0.1216, 0.3825], ["Sb", 0.6313, 0.871, 0.3882], ["Sb", 0.8739, 0.623, 0.3838], ["Ga", 0.0037, 0.2499, 0.3413], ["Ga", 0.2509, 0.0037, 0.343], ["Ga", 0.0022, 0.7498, 0.3427], ["Ga", 0.2479, 0.4993, 0.3404], ["Ga", 0.5002, 0.2492, 0.345], ["Ga", 0.7489, 1.0, 0.3422], ["Ga", 0.5056, 0.7512, 0.3421], ["Ga", 0.7478, 0.5004, 0.3418], ["Sb", 0.125, 0.125, 0.2989], ["Sb", 0.375, 0.375, 0.2989], ["Sb", 0.125, 0.625, 0.2989], ["Sb", 0.375, 0.875, 0.2989], ["Sb", 0.625, 0.125, 0.2989], ["Sb", 0.875, 0.375, 0.2989], ["Sb", 0.625, 0.625, 0.2989], ["Sb", 0.875, 0.875, 0.2989], ["Ga", 0.0, 0.0, 0.2562], ["Ga", 0.25, 0.25, 0.2562], ["Ga", 0.0, 0.5, 0.2562], ["Ga", 0.25, 0.75, 0.2562], ["Ga", 0.5, 0.0, 0.2562], ["Ga", 0.75, 0.25, 0.2562], ["Ga", 0.5, 0.5, 0.2562], ["Ga", 0.75, 0.75, 0.2562], ["Sb", 0.125, 0.375, 0.2135], ["Sb", 0.375, 0.125, 0.2135], ["Sb", 0.125, 0.875, 0.2135], ["Sb", 0.375, 0.625, 0.2135], ["Sb", 0.625, 0.375, 0.2135], ["Sb", 0.875, 0.125, 0.2135], ["Sb", 0.625, 0.875, 0.2135], ["Sb", 0.875, 0.625, 0.2135], ["Ga", 0.0, 0.25, 0.1708], ["Ga", 0.25, 0.0, 0.1708], ["Ga", 0.0, 0.75, 0.1708], ["Ga", 0.25, 0.5, 0.1708], ["Ga", 0.5, 0.25, 0.1708], ["Ga", 0.75, 0.0, 0.1708], ["Ga", 0.5, 0.75, 0.1708], ["Ga", 0.75, 0.5, 0.1708], ["Sb", 0.125, 0.125, 0.1281], ["Sb", 0.375, 0.375, 0.1281], ["Sb", 0.125, 0.625, 0.1281], ["Sb", 0.375, 0.875, 0.1281], ["Sb", 0.625, 0.125, 0.1281], ["Sb", 0.875, 0.375, 0.1281], ["Sb", 0.625, 0.625, 0.1281], ["Sb", 0.875, 0.875, 0.1281], ["Ga", 0.9998, 0.0023, 0.085], ["Ga", 0.2467, 0.2555, 0.0845], ["Ga", 0.9928, 0.5049, 0.0875], ["Ga", 0.2553, 0.7456, 0.0849], ["Ga", 0.5077, 0.9961, 0.086], ["Ga", 0.744, 0.2529, 0.0822], ["Ga", 0.4938, 0.5038, 0.0815], ["Ga", 0.7525, 0.7436, 0.0858], ["Sb", 0.1065, 0.3827, 0.0424], ["Sb", 0.3883, 0.1316, 0.0443], ["Sb", 0.1294, 0.8728, 0.0453], ["Sb", 0.3582, 0.6256, 0.0327], ["Sb", 0.625, 0.3875, 0.0371], ["Sb", 0.871, 0.117, 0.0398], ["Sb", 0.6249, 0.8619, 0.0425], ["Sb", 0.8658, 0.612, 0.0421], ["Ga", 0.9656, 0.2686, 0.9954], ["Ga", 0.279, 0.9819, 0.0074], ["Ga", 0.993, 0.7488, 0.0064], ["Ga", 0.1753, 0.5466, 0.9936], ["Ga", 0.518, 0.248, 0.9948], ["Ga", 0.7969, 0.9431, 0.9996], ["Ga", 0.4765, 0.7667, 0.9913], ["Ga", 0.7724, 0.4718, 0.988], ["N", 0.8779, 0.3574, 0.4514], ["La", 0.9945, 0.9837, 0.6799], ["O", 0.7399, 0.9799, 0.9514], ["O", 0.9582, 0.3733, 0.8753], ["La", 0.5309, 0.0151, 0.5547], ["La", 0.048, 0.4701, 0.8247], ["La", 0.2645, 0.9836, 0.6178], ["N", 0.8382, 0.5926, 0.6442], ["O", 0.4249, 0.2667, 0.9552], ["La", 0.5046, 0.7969, 0.7897], ["O", 0.6872, 0.9347, 0.5247], ["O", 0.073, 0.6498, 0.9738], ["N", 0.3377, 0.1614, 0.6001], ["La", 0.7683, 0.7445, 0.9421], ["O", 0.2903, 0.7678, 0.8911], ["O", 0.9272, 0.8297, 0.5842], ["La", 0.645, 0.9735, 0.8595], ["N", 0.1192, 0.5794, 0.8707], ["La", 0.5036, 0.7227, 0.6931], ["N", 0.8027, 0.179, 0.7803], ["La", 0.6536, 0.5323, 0.635], ["N", 0.0434, 0.2268, 0.9518], ["O", 0.7948, 0.8975, 0.8186], ["La", 0.4809, 0.4999, 0.8163], ["N", 0.9065, 0.8492, 0.9795], ["La", 0.2297, 0.2627, 0.9704], ["O", 0.4548, 0.8413, 0.5333], ["La", 0.4226, 0.2014, 0.8915], ["La", 0.8269, 0.7874, 0.6394], ["La", 0.2906, 0.9419, 0.9153], ["La", 0.2774, 0.3035, 0.7916], ["O", 0.4493, 0.1251, 0.5102], ["La", 0.6132, 0.9919, 0.6539], ["O", 0.6331, 0.3913, 0.7841], ["O", 0.1324, 0.5121, 0.6967], ["La", 0.0054, 0.1285, 0.7663], ["La", 0.6236, 0.2313, 0.8204], ["O", 0.8749, 0.2892, 0.6242], ["O", 0.2148, 0.0534, 0.9664], ["O", 0.8781, 0.641, 0.7814], ["N", 0.3876, 0.8481, 0.4505], ["O", 0.2499, 0.2767, 0.9093], ["O", 0.9212, 0.3614, 0.5421], ["O", 0.0532, 0.0483, 0.6164], ["O", 0.4637, 0.9306, 0.6124], ["La", 0.1167, 0.6806, 0.6711], ["N", 0.4892, 0.8858, 0.7258], ["O", 0.0965, 0.9196, 0.9105], ["O", 0.424, 0.6741, 0.8298], ["La", 0.4955, 0.7499, 0.5892], ["N", 0.77, 0.5449, 0.9414], ["La", 0.8336, 0.3632, 0.7791], ["O", 0.2599, 0.6398, 0.5473], ["La", 0.5581, 0.7317, 0.4859], ["N", 0.0404, 0.3324, 0.7675], ["O", 0.9515, 0.7593, 0.6953], ["O", 0.4702, 0.5603, 0.6057], ["La", 0.2639, 0.4598, 0.8897], ["O", 0.6315, 0.775, 0.6393], ["La", 0.0353, 0.213, 0.602], ["La", 0.2628, 0.8602, 0.7277], ["O", 0.9961, 0.0648, 0.4735], ["La", 0.7739, 0.186, 0.9331], ["La", 0.7778, 0.7007, 0.8357], ["La", 0.798, 0.033, 0.4865], ["N", 0.88, 0.758, 0.8875], ["O", 0.3359, 0.8613, 0.7936], ["La", 0.0248, 0.7225, 0.4588], ["N", 0.486, 0.5491, 0.4815], ["La", 0.0757, 0.7131, 0.5665], ["La", 0.2203, 0.9985, 0.8153], ["N", 0.8818, 0.8779, 0.4499], ["O", 0.2762, 0.0796, 0.872], ["La", 0.7573, 0.2508, 0.5679], ["La", 0.0804, 0.2102, 0.881], ["La", 0.7507, 0.2507, 0.6773], ["N", 0.6021, 0.3607, 0.6657], ["La", 0.0727, 0.7267, 0.9071], ["O", 0.1619, 0.8808, 0.6698], ["O", 0.4899, 0.0163, 0.9038], ["O", 0.6015, 0.8018, 0.8523], ["La", 0.8374, 0.4972, 0.5006], ["La", 0.4867, 0.2653, 0.6167], ["La", 0.2904, 0.5153, 0.5949], ["La", 0.9683, 0.4524, 0.931], ["N", 0.1684, 0.7136, 0.7542], ["O", 0.0604, 0.8113, 0.5105], ["La", 0.2833, 0.4973, 0.4928], ["La", 0.7402, 0.0118, 0.7586], ["N", 0.7565, 0.6856, 0.4772], ["La", 0.9165, 0.4835, 0.5987], ["La", 0.786, 0.7629, 0.5378], ["La", 0.9476, 0.9415, 0.8589], ["La", 0.9998, 0.8039, 0.7659], ["N", 0.1999, 0.9004, 0.5661], ["O", 0.6252, 0.1636, 0.9742], ["O", 0.9153, 0.6109, 0.5472], ["N", 0.8373, 0.3937, 0.7167], ["N", 0.3547, 0.4068, 0.5484], ["La", 0.5346, 0.2479, 0.4741], ["La", 0.5551, 0.9892, 0.9631], ["La", 0.8367, 0.5916, 0.7124], ["O", 0.7018, 0.1747, 0.4589], ["La", 0.279, 0.82, 0.5124], ["O", 0.0126, 0.1636, 0.6975], ["La", 0.2785, 0.5562, 0.7377], ["O", 0.7989, 0.963, 0.6633], ["La", 0.0295, 0.9809, 0.5488], ["N", 0.1988, 0.3097, 0.4829], ["O", 0.0537, 0.0891, 0.8297], ["La", 0.0138, 0.2495, 0.4951], ["N", 0.8517, 0.3476, 0.9723], ["O", 0.9112, 0.971, 0.7424], ["N", 0.5618, 0.7759, 0.9481], ["O", 0.1029, 0.5742, 0.6107], ["O", 0.3159, 0.6858, 0.6864], ["N", 0.6185, 0.1382, 0.6063], ["O", 0.2704, 0.5126, 0.8048], ["O", 0.1833, 0.4613, 0.9512], ["O", 0.3787, 0.8936, 0.9809], ["La", 0.0288, 0.3537, 0.7049], ["La", 0.5491, 0.4849, 0.5436], ["La", 0.0184, 0.0206, 0.9567], ["O", 0.0866, 0.8372, 0.8286], ["O", 0.3886, 0.3899, 0.7477], ["O", 0.4526, 0.5091, 0.8901], ["O", 0.1103, 0.1677, 0.5465], ["O", 0.435, 0.3098, 0.834], ["N", 0.5769, 0.0391, 0.8036], ["La", 0.2943, 0.216, 0.5374], ["O", 0.8807, 0.1213, 0.542], ["O", 0.2176, 0.6837, 0.464], ["La", 0.6369, 0.4479, 0.9027], ["O", 0.6514, 0.5558, 0.8525], ["O", 0.3897, 0.3718, 0.4441], ["La", 0.4701, 0.0684, 0.7481], ["O", 0.3048, 0.1238, 0.7738], ["O", 0.0027, 0.538, 0.4699], ["La", 0.2336, 0.7023, 0.8233], ["O", 0.6523, 0.5935, 0.7008], ["O", 0.7212, 0.4429, 0.5818], ["O", 0.622, 0.1099, 0.7076], ["O", 0.1694, 0.3438, 0.8442], ["La", 0.5623, 0.4356, 0.7257], ["O", 0.617, 0.3116, 0.5256], ["N", 0.6528, 0.2503, 0.885], ["O", 0.9166, 0.0788, 0.903], ["N", 0.6197, 0.6744, 0.548], ["O", 0.4736, 0.6246, 0.7519], ["La", 0.4756, 0.7034, 0.8921], ["O", 0.1269, 0.9624, 0.755]]}, "definitions": "The barrier for holes is the channel's valence edge less the insulator's, and that for electrons is the insulator's conduction edge less the channel's. By our own rule, the glass's valence edge passes over one filled level for every 20 anions, which in oxides usually puts it 0.2 to 0.7 eV under the highest, and with nitrogen can put it further. Its conduction edge passes over up to as many empty levels that are spread over fewer than ten atoms.", "run_times": ["r²SCAN and HSE06 on the channel's crystal in our DFT code (8 atoms): 64 s on 16 vCPUs (AMD EPYC).", "melt, quench and vibrations of the glass with PET-MAD, 6 runs (92 atoms): 809 to 1,671 s each on 4 vCPUs (AMD EPYC, Intel Xeon).", "r²SCAN relaxation of the glass in our DFT code, 6 runs (92 atoms): 412 to 1,314 s each on 16 vCPUs (AMD EPYC).", "levels of the glass in our DFT code, once with HSE06 and twice with dielectric-dependent PBE0, 6 runs (92 atoms): 327 to 481 s each on 16 vCPUs (AMD EPYC).", "melt and quench of the insulator on the channel with PET-MAD, 10 runs (239 atoms): 1,060 to 2,718 s each on 16 vCPUs (AMD EPYC).", "r²SCAN relaxation of the stack in our DFT code, 10 runs (239 atoms): 495 to 1,188 s each on 16 vCPUs (AMD EPYC, Intel Xeon)."]}